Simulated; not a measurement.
{"formula": "GdRhZn", "space_group": "Pnma", "property": "altermagnetism and spin splitting", "method": {"name": "r²SCAN", "program": "dft", "known_error": "Its classing of a given order agreed with a second analysis for all 137 antiferromagnets in our tests, so it is as sure as the calculated order and structure."}, "notes": ["These values belong to the calculated collinear order, which may well not be the real one, and another order would have others.", "The remaining notes are on the crystal's structure and ground state.", "r²SCAN can choose the wrong magnetic order in a metal."], "caution": "The crystal's structure or ground state is in some doubt; see the notes after the results.", "structure": {"cell": {"a": 6.966, "b": 4.034, "c": 8.089}, "sites": [["Gd", "4c", 0.038, 0.25, 0.1853], ["Rh", "4c", 0.2577, 0.25, 0.8783], ["Zn", "4c", 0.136, 0.25, 0.5633]], "relaxed_in": "r²SCAN", "starting_structure": "a calculated one from the Materials Project"}, "values": {"is_altermagnet": false, "largest_spin_moment_within_a_sphere_μB": 7.06, "best_other_order_less_best_altermagnet_meV_per_magnetic_atom": -6.0}, "ground_state": {"method": "r²SCAN", "program": "dft", "energy_above_hull_meV_per_atom": 0, "magnetic_order": "antiferromagnetic", "kind_of_order_is_decided_in_this_method": false}, "notes_on_the_results": {"notes": ["In the calculated order, spins are opposed in 3/4 of the Gd–Gd pairs at 3.64 Å and in all at 4.03 Å. The real crystal's pattern can be another.", "It isn't an altermagnet, since a translation takes one spin's atoms to the other's, which makes the two spins' bands the same at every k-point. Of the orders that were searched, the best altermagnet lies 6 meV per Gd higher. That compares the best order of each sort on the structure and k-points of the search's rougher runs, and so leaves out what each gains by relaxing.", "The remaining notes are on the crystal's structure and ground state.", "The magnetic order is undecided, since the lowest states are too close to rank with confidence."]}}